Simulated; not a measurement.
{"formula": "InNbO4", "space_group": "P2/c", "property": "point defect", "of": {"defect": "interstitial In"}, "method": {"name": "r²SCAN supercell at one k-point, searched from several starting structures in PBEsol, relaxed in VASP, given its energies by single points in our DFT code, corrected for its size, and set against HSE06's band edges, with VASP's changes of energy in a larger supercell of 240 atoms", "program": "VASP 6.6.1 for the supercells' structures, with our DFT code for their energies, our DFT code for the band edges and the permittivity, and pydefect 0.10.1 for the correction", "known_error": "This sort of defect wasn't checked systematically, but donors' levels deeper than 0.1 eV were 0.4 eV from measured ones on average, and anion vacancies' 0.6 eV; formation energies were 0.5 eV off for Schottky and Frenkel pairs, nearly all in halides, and a like calculation of neutral oxygen vacancies was 0.8 eV off; those tests had no larger supercell. All those tests but the oxygen vacancies' had VASP's energies for the supercells, and not our DFT code's. The cells weren't relaxed again in our DFT code, which would usually change the energies only slightly. A capture's relaxation and emission peak are more sensitive to that."}, "notes": ["Charges from +3 to +1 were calculated, in a supercell of 96 atoms whose images lie 11.3 Å apart. There, at one mean-value k-point, away from Γ, VASP relaxed 17 defect structures with PBEsol, and then, with r²SCAN, the best at each charge that the defect held. A relaxation stops, often at its first step in the second functional, once it is predicted to gain under 4 meV more in the first or 8 meV in the second, and that gain is counted. One that runs out of steps may have up to 50 meV left. The size correction (after Kumagai and Oba) uses a static permittivity of 16 to 26 by axis.", "Each charge's spin was chosen at a k-point that splits degenerate levels, and in PBEsol unless another came close there, so a higher one may be the true one. Only its likeliest places were calculated, so a lower one may have been missed. Only the nearest neighbours are listed, so longer bonds may be left out. In such a compound of Nb, HSE06's gap may be too wide as well as too narrow, and the levels' depths err with it. The edges' error also passes into the formation energies of charged states, and of those with a shallow or localised carrier.", "The remaining notes are on the crystal's structure and ground state.", "In a wide-gap oxide of Ti, V, Nb, Ta, Mo or W, the gap in r²SCAN is typically 0 to 15% below the measured edge of absorption, by our tests."], "caution": "Some of these results are doubtful; see the notes after them.", "values": {"host_band_gap_eV": 4.8, "stable_charges": [3, 1], "further_charges_may_be_stable": true, "transition_levels": [{"charges": "+3/+1", "above_valence_band_eV": 3.77, "below_conduction_band_eV": 1.03}], "formation_energy_with_fermi_level_at_valence_band_top_eV": {"+3": -6.58, "+2": -2.6, "+1": 0.96}, "formation_energy_with_fermi_level_in_mid_gap_eV": 0.63, "growth_for_these_energies": {"favours_the_defect": "most", "chemical_potentials_from_elements_at_0_K_eV": {"In": 0.0}, "in_equilibrium_with": ["elemental In"]}, "opposite_growth": {"chemical_potentials_from_elements_at_0_K_eV": {"In": -3.3}, "in_equilibrium_with": ["O₂ gas at 1000 K and 1 bar", "solid Nb₂O₅ from the Materials Project"], "adds_to_formation_energy_eV": 3.3}, "capture_of_a_carrier": {"charge_before": 1, "captures": "hole", "zero_phonon_line_eV": 3.57, "relaxation_energy_eV": 1.2, "mean_phonon_energy_meV": 47, "huang_rhys_factor": null, "classical_barrier_to_nonradiative_capture_eV": 1.17, "emission_peak_if_radiative_eV": 2.37, "emission_width_at_300_K_eV": 0.66}}, "structure": {"cell": {"a": 4.858, "b": 5.798, "c": 5.153, "beta": 91.02}, "sites": [["In", "2e", 0, 0.1811, 0.25], ["Nb", "2f", 0.5, 0.6782, 0.25], ["O", "4g", 0.2403, 0.1188, 0.5985], ["O", "4g", 0.2851, 0.3974, 0.0615]], "relaxed_in": "r²SCAN", "starting_structure": "a measured one from the Crystallography Open Database"}, "ground_state": {"method": "r²SCAN", "program": "our DFT code", "energy_above_hull_meV_per_atom": 0, "magnetic_order": "none"}, "notes_on_the_results": {"notes": ["Aligned by the mean electrostatic potential, HSE06's valence-band top lies 0.73 eV below r²SCAN's, and its conduction-band bottom 0.35 eV above r²SCAN's, whose gap is 3.73 eV with the supercell's settings. Unless it is said below, a deep level stays put while those edges move, so its depth changes by that edge's shift.", "The formation energies and levels are from single points in our DFT code with r²SCAN, at the same k-point, on the structures that VASP relaxed: the perfect cell's and the defect's at charges of +3, +2 and +1. The elements' energies are our DFT code's too, as the chemical potentials are. The structures, the spins, the orbitals that decide which states count, the band masses, the changes in the larger supercell and the relaxation that follows a capture are VASP's. So are r²SCAN's own gap and band edges above, and the energy by which the perfect crystal traps a carrier, which therefore compares only roughly with the energies here.", "With r²SCAN, VASP also relaxed the states that are stable or nearly so in a larger supercell, of 240 atoms whose images lie 15.5 Å apart, and corrected them likewise. That changed their energies by +0.09 eV at +3, +0.08 eV at +2 and −0.03 eV at +1. The results include those changes, while the structures, the relaxation that follows a capture and any other state's energy are the first cell's. Counting from the valence-band top, the first cell alone gave (+3/+1) at 3.83 eV; (+1/0) not settled.", "The level (+3/+1) takes more than one electron at once (negative U), and there the charge +2 lies 0.20 eV higher. It isn't known whether the defect can turn negative.", "At a charge of +3, it has 6 O at 2.07 to 2.15 Å. At a charge of +1, it has 6 O at 2.15 to 2.36 Å and 1 In at 2.59 Å.", "At a charge of +1 the defect can capture a hole from the valence-band top, which frees 3.57 eV. The atoms then move, by 6.5 amu^½ Å in mass-weighted distance, and give 1.20 eV to phonons, so the emission peaks at 2.37 eV. Of that relaxation, 0.31 eV is the correction for the cell's size, mostly for the ions' polarisation beyond it. The motion and its forces are only those within the cell. By the forces that set off that motion, the phonons' mean energy is 47 meV, and so the Huang–Rhys factor is 25. That makes the band 0.56 eV wide at half its height in the cold, and 0.66 eV at 300 K. The two states' parabolas cross 1.2 eV up, which is the classical barrier to capture without light. Any error in HSE06's gap passes into these energies. This capture is at the level (+2/+1), 3.57 eV above the valence-band top and 1.24 eV below the conduction-band bottom. That isn't among the levels above, since the state at a charge of +2 misses being stable by 0.20 eV where it comes nearest. In that state, with one unpaired electron and 69% of the atoms' spin on two Nb, it has 6 O at 2.08 to 2.16 Å. Stiff modes rule the phonons' mean energy, and far softer ones the atoms' motion, so that Huang–Rhys factor can't be trusted. The hole is taken from its band's edge, though by this method it first traps itself in this crystal, by 0.57 eV, which would lower the zero-phonon line by as much. In our tests in GaN, this method's emission peaks were 0.15 to 0.9 eV too low.", "These further numbers aren't settled. With a calculated band mass of 1.2 free-electron masses, a hydrogen-like model would bind the electron at a charge of 0 by roughly 0.043 eV.", "No charge more negative than +1 was calculated. The defect may rearrange again to take more carriers, so which of those are stable isn't known.", "These numbers aren't settled, and are only for information. With the Fermi level at the valence-band top, the formation energy came out at 5.72 eV or less at a charge of 0. A bound isn't a run's energy, but that of the next charge with a weakly bound carrier added.", "O₂ is taken as no richer than at 1000 K and 1 bar, and all else is at 0 K. With the Fermi level less than 2.19 eV above the valence-band top its energy is below zero, so it would form until it had pushed the Fermi level back."]}, "run_times": {"this_property": ["Our DFT code, r²SCAN single point, 5 runs: from 4 s (12 atoms, 72 k-points) to 3.2 min (97 atoms, 1 k-point, spin-polarised, charged cell) on 4 vCPUs, summing to 7.4 min.", "Our DFT code, HSE06 single point with band energies (12 atoms, 36 k-points, bands at 12 k-points): 70 s on 16 vCPUs (AMD EPYC).", "Our DFT code, r²SCAN single point with band energies (12 atoms, 128 k-points, bands at 4 k-points): 10 s on 4 vCPUs (AMD EPYC).", "Our DFT code, r²SCAN DFPT Γ-point phonons, permittivity and Born charges with their ground state (12 atoms, 72 k-points, further k-points of its own for the field's response): 79 s on 4 vCPUs (Intel Xeon Platinum 8375C).", "pydefect, finite-size charge corrections, 25 runs: 2 to 4 s each on 4 vCPUs, summing to 59 s.", "Its runs, timed or not, include those on the perfect crystal, and any on an element, but not those behind its hull of competing phases."]}}